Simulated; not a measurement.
{"material": "amorphous SiO₂/largely crystalline HfO₂ with an oxide layer of 75% Po and 25% La", "family": "dipole layers between amorphous silica and largely crystalline hafnia", "design": {"dopant": "La", "codopant": "Po", "share": 75}, "added_cations_1e14_per_cm2": {"La": 1.81, "Po": 5.44}, "method": "Learned potentials made this structure. NEP89 quenched the two films, and PET-MAD relaxed them, and then, with every mass set to 25 u, melted the middle of the stack at 5000 K, held it at 3200 K for 4.5 ps, cooled it to 1400 K in 9 ps and then to 100 K, and relaxed it. r²SCAN at 500 eV (PAW, Γ point, dipole correction) then relaxed it for up to 12 steps, towards 0.12 eV/Å. Atoms tagged 0 stayed where the potentials put them, and those tagged 2 moved as one body. The undoped stacks' and crystalline oxides' values were calculated beforehand in the DFT code, with the same PAW files. A threshold shift is the vacuum step of a blank, which is the same stack with a layer of HfO₂, less this stack's.", "check_against_measurements": "This method missed its check: for six elements, differences between mean shifts were 0.32 V off, where 0.25 was allowed and predicting no change gives 0.44. That supports a large change's direction, and not its size. The other quantities are unchecked. No measured shift was compared for Po.", "limits": "There is no silicon channel, gate metal or fixed charge, and the layer was put at the interface by hand. The potentials have no explicit long-range electrostatics. PET-MAD's energies favour large dipoles more than r²SCAN's do, so it probably exaggerates differences between layers. The slab's free faces can set its gap. The melt's height is fixed by an assumed volume for each oxide, which the added thickness mostly repeats.", "note": "This is one small glass. Its step scatters from glass to glass by 0.6 to 1.2 V, depending on the layer, so only the mean of many is a prediction. A state's shares are as the DFT code divides it among the atoms, and another division would give other shares.", "zero_of_the_shifts": "The blank only adds HfO₂ to HfO₂, which should shift nothing, yet its vacuum step lies 0.26 ± 0.05 V from that of the stack with no layer, for an unknown cause. So the zero of these shifts is unsure by about that much, and those from the blank were mostly more negative than the measured ones.", "threshold_shift_of_all_cells_V": {"mean": -0.697, "standard_error": 0.066, "cells": 127, "mean_from_the_stack_with_no_layer": -0.438}, "r2SCAN": {"vacuum_step_hafnia_less_silica_eV": -0.524, "slab_gap_eV": 3.481, "highest_filled_state_shares": {"O": 0.95, "Si": 0.0, "Hf": 0.05, "Po": 0.0, "La": 0.0}, "lowest_empty_state_shares": {"O": 0.5, "Si": 0.01, "Hf": 0.04, "Po": 0.44, "La": 0.02}, "threshold_shift_V": -0.21, "largest_force_left_eV_per_angstrom": 0.107, "dopants": {"La": {"effective_coordination_number": 6.51, "oxygen_bond_angstrom": 2.498, "share_of_its_oxygens_on_Si": 0.14, "share_of_its_oxygens_on_Hf": 0.64}, "Po": {"effective_coordination_number": 3.82, "oxygen_bond_angstrom": 2.097, "share_of_its_oxygens_on_Si": 0.33, "share_of_its_oxygens_on_Hf": 0.48}}, "Si_O_Si_bridges": 44, "oxygens_on_one_Si": 8, "O_O_bonds": 0}, "structure_from_the_learned_potentials": {"cell_angstrom": [10.5, 10.5, 30.0], "elements": "O O Si O O O O O O O Si O O O Si Si O O Si Si O O Si Si O O Si O Si Si O Si Si Si Si Si O Si Si O Si O Si O O O O O Si O O O O O O Si O O O O O O O Si O O Si O O O O O O Hf Hf Hf O O O Hf O O O O O Hf O O O Hf Hf Hf O O O Hf O O O O O Hf O O O O O O O Hf O O O O Hf O Hf O O Hf Hf O O O Hf O O O O O Hf O Hf Hf Hf Hf O Hf O O O Hf O Hf O O O O O O Po O O O Po La Po O Po O O Po O O O Po La", "tags": "10100010110100101111011010000011100011111111101011110000100000100001011122112221211122111112122221211212212122121111121221112222222111121112222111111111111111111111111", "positions_angstrom": [[8.425, 8.804, 10.335], [10.096, 2.97, 6.393], [1.044, 9.733, 11.472], [10.276, 7.886, 8.516], [8.275, 9.634, 7.873], [0.673, 5.413, 7.635], [0.366, 3.855, 11.064], [6.567, 9.819, 5.728], [1.15, 6.271, 10.079], [0.616, 0.632, 12.17], [7.968, 6.648, 6.742], [8.595, 7.773, 16.901], [10.433, 0.871, 7.938], [6.603, 4.826, 8.734], [6.998, 6.496, 12.826], [10.237, 1.318, 6.383], [4.975, 4.088, 12.989], [8.645, 10.374, 12.515], [4.155, 6.95, 13.86], [1.538, 5.017, 11.032], [8.426, 7.992, 5.886], [3.815, 2.182, 11.458], [5.225, 2.83, 12.017], [3.906, 7.888, 8.292], [3.787, 7.115, 12.262], [9.047, 0.356, 5.759], [1.273, 0.52, 8.769], [5.052, 3.951, 6.913], [8.095, 9.594, 6.26], [8.754, 8.41, 8.825], [6.079, 3.424, 10.803], [3.924, 8.547, 11.474], [3.166, 2.674, 10.048], [2.573, 0.771, 6.229], [4.541, 2.48, 7.363], [5.128, 10.182, 6.393], [2.55, 9.366, 11.829], [9.594, 1.221, 12.367], [8.857, 8.876, 11.887], [5.806, 6.966, 13.837], [6.838, 4.778, 10.358], [7.76, 5.32, 13.673], [4.581, 4.082, 14.574], [2.777, 4.239, 10.291], [1.544, 5.351, 12.614], [2.347, 10.496, 7.664], [9.584, 2.206, 13.64], [4.578, 6.407, 8.143], [9.479, 3.434, 10.368], [9.146, 1.968, 10.963], [6.492, 6.061, 11.325], [8.387, 4.543, 10.772], [7.896, 7.128, 8.311], [5.435, 1.147, 7.075], [3.135, 2.264, 6.567], [9.962, 4.317, 7.355], [9.776, 5.528, 15.35], [4.354, 2.448, 8.97], [2.32, 7.533, 8.053], [6.473, 6.124, 6.385], [8.878, 5.3, 6.632], [1.109, 0.936, 5.548], [4.081, 8.379, 9.855], [0.96, 6.769, 8.529], [9.624, 3.639, 8.802], [4.681, 8.892, 7.278], [5.628, 5.337, 7.536], [1.879, 1.814, 9.561], [3.78, 10.468, 5.469], [10.468, 8.602, 11.947], [3.571, 8.297, 14.596], [0.931, 9.903, 9.862], [5.712, 5.614, 22.52], [6.967, 2.112, 24.101], [8.628, 3.955, 18.903], [5.984, 2.155, 20.388], [8.435, 5.616, 22.707], [5.713, 2.113, 22.519], [5.675, 0.363, 24.476], [3.357, 7.318, 19.217], [5.673, 7.369, 24.476], [3.098, 0.132, 16.834], [4.676, 2.081, 18.738], [1.848, 3.837, 20.552], [0.42, 3.865, 24.468], [9.552, 7.364, 22.994], [8.136, 0.433, 17.025], [9.791, 7.399, 20.859], [7.156, 3.916, 20.465], [3.316, 0.286, 19.142], [8.494, 0.334, 19.191], [6.969, 9.111, 24.101], [8.084, 3.728, 16.816], [3.188, 2.115, 22.716], [5.716, 9.109, 22.518], [9.55, 3.864, 22.993], [0.421, 0.364, 24.469], [7.092, 7.33, 20.588], [8.437, 9.113, 22.708], [4.597, 3.772, 20.839], [7.073, 0.407, 20.678], [4.299, 7.367, 23.006], [9.808, 0.374, 20.882], [8.117, 7.362, 24.524], [2.862, 3.864, 24.528], [4.597, 7.355, 20.888], [5.674, 3.867, 24.477], [7.34, 5.672, 18.615], [8.114, 3.864, 24.52], [1.712, 9.113, 24.101], [2.902, 3.846, 17.064], [0.42, 7.364, 24.469], [4.528, 9.095, 18.996], [7.357, 2.121, 18.795], [6.008, 5.6, 20.355], [6.057, 0.104, 15.14], [0.69, 2.062, 20.369], [0.463, 5.608, 22.512], [8.036, 7.768, 12.719], [1.713, 5.612, 24.1], [6.969, 5.614, 24.101], [1.829, 7.351, 20.6], [4.547, 0.428, 20.825], [9.796, 9.161, 18.933], [9.55, 0.365, 22.995], [3.185, 9.117, 22.716], [2.861, 0.365, 24.531], [3.186, 5.616, 22.714], [0.46, 2.112, 22.514], [8.116, 0.363, 24.523], [4.301, 0.365, 23.007], [1.849, 0.271, 20.574], [8.512, 7.456, 19.099], [0.668, 9.075, 20.381], [5.954, 9.117, 20.418], [4.302, 3.867, 23.004], [9.827, 3.816, 20.719], [3.295, 3.83, 19.125], [4.526, 5.557, 18.995], [0.462, 9.11, 22.514], [8.433, 2.113, 22.707], [1.714, 2.114, 24.1], [2.86, 7.364, 24.529], [0.646, 5.604, 20.389], [3.732, 5.534, 14.607], [5.938, 1.597, 12.785], [9.932, 1.851, 18.779], [2.014, 9.049, 18.661], [0.21, 3.854, 17.596], [3.396, 7.302, 17.148], [7.658, 5.502, 15.889], [5.099, 9.439, 12.166], [0.086, 10.101, 15.946], [9.78, 5.783, 18.921], [8.669, 9.468, 15.762], [0.91, 1.82, 16.716], [1.412, 5.169, 16.686], [4.18, 2.548, 14.945], [4.646, 0.318, 13.772], [5.882, 4.252, 15.566], [2.111, 1.987, 18.799], [2.317, 8.796, 16.369], [1.157, 3.666, 14.999], [2.007, 5.63, 18.788], [7.283, 9.155, 18.894], [10.32, 4.374, 13.642], [6.162, 2.027, 16.642]]}, "structure_after_r2SCAN": {"cell_angstrom": [10.5, 10.5, 30.0], "elements": "O O Si O O O O O O O Si O O O Si Si O O Si Si O O Si Si O O Si O Si Si O Si Si Si Si Si O Si Si O Si O Si O O O O O Si O O O O O O Si O O O O O O O Si O O Si O O O O O O Hf Hf Hf O O O Hf O O O O O Hf O O O Hf Hf Hf O O O Hf O O O O O Hf O O O O O O O Hf O O O O Hf O Hf O O Hf Hf O O O Hf O O O O O Hf O Hf Hf Hf Hf O Hf O O O Hf O Hf O O O O O O Po O O O Po La Po O Po O O Po O O O Po La", "tags": "10100010110100101111011010000011100011111111101011110000100000100001011122112221211122111112122221211212212122121111121221112222222111121112222111111111111111111111111", "positions_angstrom": [[8.424, 8.806, 10.327], [10.096, 2.97, 6.393], [1.061, 9.716, 11.472], [10.276, 7.886, 8.516], [8.275, 9.634, 7.873], [0.673, 5.413, 7.635], [0.377, 3.826, 11.043], [6.567, 9.819, 5.728], [1.135, 6.262, 10.068], [0.628, 0.608, 12.187], [7.968, 6.648, 6.742], [8.788, 7.696, 16.594], [10.433, 0.871, 7.938], [6.603, 4.826, 8.734], [7.041, 6.441, 12.772], [10.237, 1.318, 6.383], [5.045, 4.04, 12.995], [8.653, 10.347, 12.5], [4.194, 6.867, 13.753], [1.524, 5.017, 11.028], [8.426, 7.992, 5.886], [3.814, 2.172, 11.461], [5.246, 2.792, 12.003], [3.906, 7.888, 8.292], [3.82, 7.036, 12.154], [9.047, 0.356, 5.759], [1.273, 0.52, 8.769], [5.052, 3.951, 6.913], [8.095, 9.594, 6.26], [8.754, 8.41, 8.825], [6.071, 3.407, 10.777], [3.937, 8.508, 11.444], [3.168, 2.673, 10.054], [2.573, 0.771, 6.229], [4.541, 2.48, 7.363], [5.128, 10.182, 6.393], [2.564, 9.326, 11.826], [9.596, 1.197, 12.341], [8.867, 8.853, 11.87], [5.837, 6.888, 13.776], [6.843, 4.752, 10.347], [7.813, 5.259, 13.56], [4.592, 4.011, 14.577], [2.777, 4.237, 10.314], [1.449, 5.421, 12.587], [2.347, 10.496, 7.664], [9.54, 2.194, 13.589], [4.578, 6.407, 8.143], [9.489, 3.401, 10.358], [9.178, 1.918, 10.916], [6.511, 6.063, 11.265], [8.387, 4.494, 10.778], [7.896, 7.128, 8.311], [5.435, 1.147, 7.075], [3.135, 2.264, 6.567], [9.962, 4.317, 7.355], [9.848, 5.535, 15.224], [4.354, 2.448, 8.97], [2.32, 7.533, 8.053], [6.473, 6.124, 6.385], [8.878, 5.3, 6.632], [1.109, 0.936, 5.548], [4.076, 8.4, 9.829], [0.96, 6.769, 8.529], [9.624, 3.639, 8.802], [4.681, 8.892, 7.278], [5.628, 5.337, 7.536], [1.88, 1.815, 9.557], [3.78, 10.468, 5.469], [10.478, 8.586, 11.938], [3.629, 8.251, 14.424], [0.941, 9.902, 9.865], [5.976, 5.498, 22.191], [7.231, 1.996, 23.772], [8.954, 3.787, 18.553], [6.254, 2.055, 20.072], [8.699, 5.5, 22.377], [5.977, 1.997, 22.19], [5.939, 0.248, 24.147], [3.605, 7.206, 18.917], [5.937, 7.253, 24.146], [3.224, 0.006, 16.503], [4.941, 1.971, 18.404], [2.113, 3.727, 20.24], [0.684, 3.749, 24.138], [9.815, 7.249, 22.665], [8.364, 0.344, 16.733], [10.054, 7.299, 20.524], [7.428, 3.844, 20.103], [3.571, 0.186, 18.835], [8.751, 0.221, 18.886], [7.233, 8.995, 23.772], [8.28, 3.638, 16.483], [3.451, 1.999, 22.386], [5.98, 8.994, 22.189], [9.814, 3.749, 22.664], [0.685, 0.248, 24.139], [7.359, 7.195, 20.231], [8.701, 8.998, 22.378], [4.861, 3.662, 20.499], [7.333, 0.303, 20.364], [4.563, 7.251, 22.676], [10.076, 0.257, 20.549], [8.381, 7.247, 24.195], [3.126, 3.749, 24.198], [4.871, 7.244, 20.556], [5.938, 3.751, 24.147], [7.598, 5.581, 18.169], [8.378, 3.749, 24.191], [1.976, 8.998, 23.772], [3.093, 3.815, 16.739], [0.684, 7.248, 24.139], [4.774, 8.988, 18.666], [7.633, 2.021, 18.496], [6.257, 5.49, 20.036], [6.179, -0.031, 14.97], [0.958, 1.953, 20.049], [0.727, 5.493, 22.182], [8.063, 7.737, 12.698], [1.977, 5.496, 23.771], [7.233, 5.499, 23.772], [2.09, 7.246, 20.304], [4.814, 0.325, 20.485], [10.066, 9.053, 18.591], [9.814, 0.25, 22.666], [3.449, 9.001, 22.386], [3.125, 0.249, 24.201], [3.45, 5.5, 22.385], [0.724, 1.997, 22.184], [8.38, 0.247, 24.194], [4.565, 0.25, 22.678], [2.119, 0.178, 20.268], [8.785, 7.369, 18.772], [0.922, 8.975, 20.076], [6.205, 9.007, 20.091], [4.566, 3.751, 22.675], [10.093, 3.695, 20.373], [3.546, 3.724, 18.81], [4.783, 5.45, 18.665], [0.726, 8.994, 22.184], [8.697, 1.998, 22.378], [1.978, 1.998, 23.77], [3.123, 7.249, 24.2], [0.895, 5.506, 20.082], [3.725, 5.471, 14.51], [5.981, 1.53, 12.697], [10.19, 1.723, 18.45], [2.256, 8.956, 18.394], [0.422, 3.734, 17.377], [3.537, 7.199, 16.866], [7.712, 5.472, 15.843], [5.136, 9.375, 12.112], [0.259, 10.034, 15.629], [10.04, 5.695, 18.589], [8.86, 9.393, 15.482], [1.2, 1.735, 16.381], [1.56, 5.106, 16.465], [4.238, 2.43, 14.822], [4.728, 0.242, 13.687], [5.881, 4.23, 15.566], [2.378, 1.891, 18.48], [2.398, 8.677, 16.165], [1.219, 3.632, 14.796], [2.254, 5.521, 18.507], [7.536, 9.055, 18.583], [10.276, 4.364, 13.576], [6.425, 1.947, 16.383]]}, "run_times": ["melt and quench of 2 cells with the learned potential PET-MAD, 64 runs (167 atoms): 2,121 to 5,614 s each on 4 vCPUs (AMD EPYC, Intel Xeon).", "r²SCAN relaxation, 128 runs (167 atoms): 525 to 2,650 s each on 16 vCPUs (AMD EPYC, Intel Xeon).", "HSE06 single point, 4 runs (167 atoms): 605 to 1,013 s each on 16 vCPUs (AMD EPYC)."]}